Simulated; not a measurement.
{"formula": "Ti6BBi2", "space_group": "P-62m", "property": "electric field gradients and quadrupole couplings", "method": {"name": "r²SCAN", "program": "dft", "known_error": "In our tests on 74 crystals, 83 quadrupole couplings of various elements lay typically 10% from the measured ones, and within 25% four times in five, though small ones can be far off."}, "notes": ["The gradients are for atoms at rest. Vzz is the tensor's principal value of largest size. A coupling is the size of eQVzz/h, for the isotope's tabulated quadrupole moment Q (Stone, IAEA, INDC(NDS)-0833, 2021, and for Bi arXiv:2503.19488). A site's number counts its element's sites in the structure's order. The gradients are calculated with harder PAW data than usual, which can change the gradients at elements other than Bi by about a tenth.", "Spin–orbit coupling is left out, which can move the gradients at and beside Bi. In our tests it moved some heavy elements' by next to nothing, and Bi's in Bi₂Se₃ by over half."], "caution": "Some of these results are doubtful; see the notes after them.", "structure": {"cell": {"a": 7.121, "c": 3.588}, "sites": [["Ti", "3f", 0.3623, 0, 0], ["Ti", "3g", 0.7827, 0, 0.5], ["B", "1a", 0, 0, 0], ["Bi", "2d", "1/3", "2/3", 0.5]], "relaxed_in": "r²SCAN", "starting_structure": "a guess, made by putting other elements into another crystal's structure, and relaxing or resizing it with learned potentials"}, "values": {"sites": {"Ti1": {"Vzz_1e21_V_per_m2": 3.34, "asymmetry": 0.49, "isotope": "49Ti", "quadrupole_coupling_size_MHz": 19.9, "highest_NQR_line_MHz": 4.17}, "Ti2": {"Vzz_1e21_V_per_m2": 1.0, "asymmetry": 0.65, "isotope": "49Ti", "quadrupole_coupling_size_MHz": 5.97, "highest_NQR_line_MHz": 1.22}, "B": {"Vzz_1e21_V_per_m2": -0.64, "asymmetry": 0.0, "isotope": "11B", "quadrupole_coupling_size_MHz": 0.624, "highest_NQR_line_MHz": 0.312}, "Bi": {"Vzz_1e21_V_per_m2": 9.51, "asymmetry": 0.0, "Vzz_axis": "along c", "isotope": "209Bi", "quadrupole_coupling_size_MHz": 97.1, "highest_NQR_line_MHz": 16.2}}}, "ground_state": {"method": "r²SCAN", "program": "dft", "energy_above_hull_meV_per_atom": 0, "magnetic_order": "none"}, "notes_on_the_results": {"notes": ["By Löwdin's projections, Bi's p orbital along the axis of Vzz holds 1.25 electrons, and the two across it 1.32 each on average. These counts move charge from anions to cations, so they compare only between sites with like neighbours, and to about 0.03 electron. In our tests an imbalance of under 0.2 electron followed the gradient poorly.", "At Ti1, Ti2 and B, a coarser mesh of k-points may change the gradient by up to a quarter, or by 0.04 × 10²¹ V/m² where it is small."]}, "run_times": {"this_property": ["r²SCAN single point with electric field gradients (9 atoms, 3,312 k-points, 800 eV cutoff): 40 s on 16 vCPUs (AMD EPYC).", "r²SCAN single point with electric field gradients (9 atoms, 1,458 k-points, 800 eV cutoff): 80 s on 4 vCPUs (AMD EPYC).", "r²SCAN single point (9 atoms, 686 k-points): 26 s on 4 vCPUs (AMD EPYC).", "Together these used 18 vCPU-minutes."]}}